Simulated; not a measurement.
{"formula": "MnPd4Pt", "space_group": "Cmmm", "property": "relaxed structure and formation energy", "method": {"name": "r²SCAN", "program": "dft", "known_error": "On magnetic metals in our tests, it missed measured formation enthalpies by 0.08 eV per atom and volumes by 2% on average. Its competing phases and elements may have used any of our builds. Put on one zero, their energies agreed within 0.13 meV per atom in nine of ten, but about one magnetic run in fifty ended in another state."}, "notes": ["A learned potential took the relaxation's first steps, and DFT finished it. No distortion of lower symmetry was looked for, except any that an order of spins or orbitals brings, so the crystal may be unstable against one.", "The values with spin–orbit coupling rest on a further run, with no atom moved and the spins started along c. All the others leave it out.", "The hull is built from a list of measured and predicted phases of these elements, in the same method. Most of those were relaxed by a learned potential and then loosely by DFT, which in a few left the potential's cell as it was.", "In our tests the cohesive energies of 22 transition metals missed by 0.4 eV per atom on average, and a compound carries its elements' errors in proportion.", "The states at the Fermi level are averaged over about 0.1 eV.", "A label such as Pd1 counts that element's sites, in the structure's order.", "The formation energy is relative to antiferromagnetic δ-Mn (lower in r²SCAN than its usual form), fcc Pd (ferromagnetic in r²SCAN, unlike the real metal; the moments lower that metal by about 10 meV per Pd atom) and fcc Pt.", "Our list of phases has no other structure of this formula, so none was compared.", "r²SCAN can give a metal moments that are too large, or that the real one lacks, and can choose the wrong order."], "values": {"formation_energy_eV_per_atom": -0.295, "energy_above_hull_meV_per_atom": 0, "cohesive_energy_eV_per_atom": 4.51, "band_gap_eV": 0.0, "states_at_fermi_level_per_eV_per_atom": 0.64, "unenhanced_sommerfeld_coefficient_mJ_per_K2_per_mol_of_atoms": 1.51, "density_g_per_cm3": 12.54, "volume_Å3_per_atom": 14.91, "magnetic_order": "ferromagnetic", "kind_of_order_is_decided_in_this_method": true, "net_moment_μB_per_formula_unit": 5.69, "formation_energy_with_spin_orbit_eV_per_atom": -0.288, "band_gap_with_spin_orbit_eV": 0.0, "states_at_fermi_level_with_spin_orbit_per_eV_per_atom": 0.72, "dimensions_of_bonding": 3, "is_polar": false, "nearest_neighbours_Å": {"Mn–Pd": 2.73, "Pd–Pt": 2.75}, "neighbours": {"Mn": "8 Pd (4 at 2.73 and 4 at 2.76 Å) and 4 Pt at 2.76 Å [cuboctahedron]", "Pd1": "2 Mn at 2.73 Å, 2 Pt at 2.75 Å and 8 Pd (4 at 2.76, 2 at 2.80 and 2 at 2.81 Å) [cuboctahedron]", "Pd2": "2 Pt at 2.75 Å, 8 Pd (4 at 2.76, 2 at 2.77 and 2 at 2.80 Å) and 2 Mn at 2.76 Å [cuboctahedron]", "Pt": "8 Pd at 2.75 Å and 4 Mn at 2.76 Å [cuboctahedron]"}, "shortest_distances_of_other_pairs_Å": {"Mn–Mn": 3.89, "Pt–Pt": 3.89}, "lowest_mixture_of_other_formulas": [{"formula": "MnPd5", "space_group": "Cmmm", "share_of_atoms": 0.5, "formation_energy_eV_per_atom": -0.261, "structure_is_by_analogy": true}, {"formula": "MnPd6Pt", "space_group": "Fm-3m", "share_of_atoms": 0.333, "formation_energy_eV_per_atom": -0.22, "structure_is_by_analogy": true}, {"formula": "MnPt3", "space_group": "Pm-3m", "share_of_atoms": 0.167, "formation_energy_eV_per_atom": -0.515, "structure_is_from": "the Materials Project"}], "energy_above_that_mixture_meV_per_atom": -5}, "structure": {"cell": {"a": 3.885, "b": 11.749, "c": 3.919}, "sites": [["Mn", "2a", 0, 0, 0], ["Pd", "4i", 0, 0.3363, 0], ["Pd", "4j", 0, 0.166, 0.5], ["Pt", "2c", 0.5, 0, 0.5]], "relaxed_in": "r²SCAN", "before_relaxation": {"source": "a guess, made by putting other elements into another crystal's structure, and relaxing or resizing it with learned potentials", "space_group": "Cmmm", "cell": {"a": 3.907, "b": 11.675, "c": 3.934}, "sites": [["Mn", "2a", 0, 0, 0], ["Pd", "4i", 0, 0.3366, 0], ["Pd", "4j", 0, 0.1662, 0.5], ["Pt", "2c", 0.5, 0, 0.5]]}}, "notes_on_the_results": {"notes": ["The relaxed crystal is itself among the listed phases, one built by analogy with a form of MgPd₄Pt."]}, "run_times": {"relaxation_and_ground_state": ["The learned potential PET-OMat, first guess at the structure, which DFT may not use (6 atoms): 9 s on 4 vCPUs (AMD EPYC).", "r²SCAN single point, 7 runs (6 atoms, spin-polarised): from 9 s (120 k-points) to 29 s (972 k-points) on 4 vCPUs (AMD EPYC), summing to 2.1 min.", "r²SCAN single point, 7 runs (spin-polarised): from 9 s (12 atoms, 300 k-points, light settings) to 22 s (24 atoms, 120 k-points, light settings) on 16 vCPUs (AMD EPYC), summing to 96 s.", "r²SCAN relaxation, 2 runs (spin-polarised): 10 s (6 atoms, 400 k-points, 5 steps) and 25 s (12 atoms, 486 k-points, 4 steps) on 16 vCPUs (AMD EPYC).", "r²SCAN single point with band energies (6 atoms, 972 k-points, bands at 375 k-points, spin-polarised): 15 s on 16 vCPUs (AMD EPYC).", "r²SCAN single point with density of states (6 atoms, 288 k-points, 2,304-point k-mesh for the density of states, spin-polarised): 11 s on 16 vCPUs (AMD EPYC).", "r²SCAN+SOC single point with density of states (6 atoms, 288 k-points, 2,304-point k-mesh for the density of states): 32 s on 16 vCPUs (AMD EPYC).", "Together these used 60 vCPU-minutes."]}}